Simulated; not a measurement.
{"material": "amorphous Si₄₀Al₃₁Hf₂₉ oxide", "nominal_atomic_percent": {"Al": 10.9, "Hf": 10.19, "O": 64.85, "Si": 14.06}, "how_its_cells_were_made": "The learned potential PET-MAD-S 1.6 cooled 6 melts of about 100 atoms (starting temperature 4100 to 4500 K) at 89 to 98 K/ps, with its pressure corrected to DFT's, to 45% of their starting temperature, and then to 300 K in a few ps. VASP, in r²SCAN+rVV10 without spin, then relaxed each glass's atoms and volume at 0 K. Springs kept the hot anions from pairing. So fast a quench leaves more disorder than a real glass has, and the composition may really crystallise or unmix.", "cell": "Number 4 of 6. One cell's values scatter about the glass's.", "atoms_in_the_cell": {"Al": 12, "Hf": 10, "O": 66, "Si": 14}, "structure": {"method": "A learned potential's quench, last relaxed in r²SCAN+rVV10 by our DFT code.", "cubic_cell_side_angstrom": 10.918, "positions_angstrom": {"Al": [[0.88, 6.29, 1.48], [4.05, 10.27, 4.91], [3.03, 3.85, 3.07], [4.83, 3.83, 0.61], [6.95, 5.62, 1.93], [7.94, 8.74, 1.74], [0.77, 3.03, 6.43], [2.54, 0.8, 7.48], [0.13, 2.17, 3.68], [6.62, 10.87, 3.73], [6.45, 0.31, 9.15], [1.88, 2.36, 1.22]], "Hf": [[10.66, 5.42, 8.02], [5.61, 2.62, 5.2], [4.82, 7.07, 6.19], [2.43, 7.93, 3.66], [1.7, 8.04, 8.57], [7.49, 5.42, 7.01], [10.69, 9.07, 0.58], [8.96, 4.17, 4.49], [9.9, 3.84, 0.8], [8.75, 6.56, 10.34]], "O": [[2.33, 5.21, 3.88], [0.56, 2.53, 10.85], [7.55, 10.17, 5.04], [2.12, 0.65, 1.41], [5.65, 6.27, 8.0], [7.25, 0.03, 7.61], [0.6, 4.62, 1.39], [5.02, 4.31, 9.71], [0.51, 6.95, 3.09], [3.79, 8.59, 5.23], [8.26, 8.45, 6.87], [10.84, 7.57, 7.39], [1.11, 4.76, 6.29], [0.3, 0.48, 3.42], [3.88, 10.75, 6.84], [9.44, 8.43, 2.52], [1.17, 9.23, 2.11], [6.75, 6.43, 10.32], [5.38, 5.27, 1.35], [5.7, 1.86, 9.32], [7.29, 3.75, 5.53], [9.06, 6.06, 3.76], [2.66, 10.17, 3.77], [10.45, 2.8, 5.22], [5.2, 0.65, 4.78], [7.33, 4.12, 2.88], [5.79, 9.0, 6.8], [4.5, 8.51, 1.13], [7.02, 1.71, 3.54], [3.6, 8.24, 7.84], [10.73, 7.07, 0.33], [2.27, 1.7, 8.99], [3.22, 3.52, 1.24], [2.52, 6.88, 1.49], [6.52, 6.4, 5.56], [10.61, 0.96, 8.92], [7.13, 3.94, 8.3], [10.11, 8.26, 4.98], [1.66, 2.72, 2.99], [10.14, 10.09, 6.97], [4.99, 3.02, 7.07], [8.3, 2.09, 1.21], [3.63, 5.54, 6.15], [0.3, 3.3, 8.16], [9.95, 4.8, 9.92], [8.77, 6.35, 8.37], [8.49, 5.35, 1.05], [7.56, 10.47, 2.05], [5.46, 9.55, 3.33], [5.8, 2.54, 1.25], [7.6, 0.17, 10.41], [10.86, 9.26, 9.45], [6.75, 7.49, 2.24], [1.92, 1.78, 6.23], [1.74, 7.17, 5.36], [9.4, 5.05, 6.32], [4.44, 3.4, 3.96], [8.61, 8.48, 0.15], [5.11, 10.08, 9.16], [4.07, 6.7, 10.16], [9.87, 10.87, 0.84], [1.58, 10.23, 7.89], [1.41, 6.15, 8.82], [2.25, 8.54, 10.44], [9.85, 3.2, 2.85], [4.31, 7.15, 3.37]], "Si": [[9.85, 8.53, 6.54], [8.34, 0.45, 0.83], [0.02, 10.43, 8.32], [7.05, 2.64, 2.22], [5.4, 6.0, 9.58], [3.37, 7.67, 0.33], [2.19, 5.61, 5.44], [5.71, 3.21, 8.51], [0.75, 2.16, 9.26], [7.29, 9.74, 6.55], [5.23, 8.15, 2.55], [1.55, 10.73, 2.66], [9.97, 7.38, 3.65], [4.56, 9.56, 7.77]]}}, "density": {"method": "The volume that VASP's r²SCAN+rVV10 gave after the learned potential's quench.", "known_error": "It was 4% from the measured density (root mean square) in 45 oxide glasses and dense films.", "g_per_cm3": 4.54}, "thermal_conductivity": {"method": "Calculated by the harmonic theory of Allen and Feldman, in r²SCAN+rVV10 without spin, by our plane-wave PAW DFT code. That relaxed the cell's atoms again at its volume, to 0.003 eV/Å, and found its force constants by perturbation theory, at 500 eV and Γ. They were interpolated to 4×4×4 wavevectors, with the long-ranged forces of the Born charges. A mode's diffusivity sums its couplings to the others by the heat flux, and we gave that sum's delta function a Gaussian's standard deviation of 1.4 meV, which is four spacings of the lower half of the modes. The modes have Bose–Einstein statistics, and the structure is frozen at every temperature. Anharmonicity, the long free paths of sound waves, any electrons' heat and a film's interfaces are left out.", "known_error": "It usually reads low, and it failed its check on films. For about 55 bulk oxide glasses at room temperature, it gave a median 0.8 of the measured value, and 0.65 to 1.1 for eight in ten. About a quarter of those were measured as diffusivities, which we multiplied by our own heat capacities. For 19 oxide and nitride films the median was 0.8 too, but that range was 0.5 to 1.6, and it predicted the changes between one laboratory's films no better than assuming none. In–Zn and In–Ga–Zn oxides read 0.45 to 0.75, and no oxide of Hf or Zr could be checked. Other temperatures are nearly unchecked, and the cold values can be much lower still, as Si₃N₄'s was at 100 K.", "at_300_k_w_per_m_k": 0.788, "along_x_y_and_z_at_300_k_w_per_m_k": [0.723, 0.811, 0.829], "by_temperature_w_per_m_k": {"100 K": 0.368, "150 K": 0.522, "200 K": 0.637, "250 K": 0.723, "300 K": 0.788, "400 K": 0.875, "500 K": 0.927, "600 K": 0.96}}, "dielectric_response": {"method": "Perturbation theory in r²SCAN+rVV10 by our DFT code, on a shifted 2×2×2 mesh, with the ions' part from the harmonic modes at Γ. One soft mode can dominate that part in a cell.", "known_error": "These weren't themselves checked against measurements. In 356 oxide cells both constants were a median 2% above those of a method in VASP, whose static constant erred by about 25% against measured oxides. That one was 1.6 to 1.8 times too high for five of nine films with much La or Zr, and only 0.4 to 0.6 of the four highest measured constants, those of Nb₂O₅, SrTa₂O₆, LaLuO₃ and a bismuth borate.", "electronic_dielectric_constant": 2.91, "static_dielectric_constant": 8.83, "mean_born_charges_e": {"Al": 2.82, "Hf": 4.47, "O": -1.88, "Si": 3.27}}, "run_times": ["r²SCAN+rVV10 relaxation, perturbation theory with a field and Allen–Feldman sums in our DFT code (102 atoms): 636 s on 16 vCPUs (AMD EPYC)."]}